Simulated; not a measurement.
{"formula": "LiHSeO3", "space_group": "P2_12_12_1", "property": "surface energy and band edges", "of": {"face": "(0 1 0)", "termination": "O, with O at 0.30 Å and LiH at 0.41 Å beneath it as cut"}, "method": {"name": "r²SCAN on a slab, with HSE06 for the band edges that are marked so", "program": "dft", "known_error": "In our tests on ten faces, ionisation energies were on average 0.4 eV off in HSE06 and 0.8 in r²SCAN, and up to 1.1 and 1.7 too low (MgO), and seven faces' affinities 0.3 and 0.4 eV off on average, and up to 0.9 and 1.2; the surface energy is untested."}, "notes": ["The band edges are the crystal's own, and leave out the face's states in the gap.", "The cut breaks 3.5 Li–O (1.96 Å) and 3.5 Se–O (1.81 Å) bonds per nm², for the two new faces together.", "The slab is bare and stoichiometric. A learned potential (PET-OMat) chose its cut and starting positions, from which r²SCAN relaxed it, with its middle held. A reconstruction may have been missed.", "The remaining notes are on the crystal's structure and ground state.", "The gap in r²SCAN is typically 20 to 30% too narrow, by our tests."], "caution": "Some of these results are doubtful; see the notes after them.", "structure": {"cell": {"a": 5.058, "b": 5.223, "c": 11.191}, "sites": [["Li", "4a", 0.0067, 0.0666, 0.1671], ["H", "4a", 0.0174, 0.0626, 0.5803], ["Se", "4a", 0.1182, 0.4845, 0.6027], ["O", "4a", 0.1424, 0.4135, 0.1929], ["O", "4a", 0.1808, 0.1437, 0.6155], ["O", "4a", 0.2366, 0.5422, 0.4658]], "relaxed_in": "r²SCAN", "starting_structure": "a calculated one from the Materials Project", "slab": {"atoms": 72, "thickness_A": 15.7, "surface_cell": {"a": 5.06, "b": 11.19, "gamma": 90.0}}}, "values": {"surface_energy_J_per_m2": 0.32, "ionisation_energy_eV": 6.56, "electron_affinity_eV": 1.68, "ionisation_energy_hse06_eV": 7.19, "electron_affinity_hse06_eV": 1.26, "gap_at_face_eV": 4.77, "filled_surface_states_above_valence_top_eV": 0.1, "tensile_surface_stress_averaged_over_directions_N_per_m": 0.2, "outer_atoms_move_out_from_slab_middle_A": {"O": -1.28}}, "ground_state": {"method": "r²SCAN", "program": "dft", "energy_above_hull_meV_per_atom": 0, "magnetic_order": "none"}, "notes_on_the_results": {"notes": ["Relaxing moves H atoms by up to 2.9 Å, so the values are of a face that has rearranged, and may no longer end as it was cut.", "The surface stress isn't converged with thickness: a thinner slab gives -0.1 N/m."]}, "run_times": {"this_property": ["The learned potential PET-OMat, first guess at the structure, which DFT may not use (24 atoms): 8 s on 4 vCPUs (AMD EPYC).", "The learned potential PET-OMat, screening and relaxations of candidate slabs, 4 runs: from 69 s (at most 128 atoms, 1 face) to 10 min (at most 128 atoms, 12 faces) on 16 vCPUs, summing to 20 min.", "r²SCAN relaxation in a fixed cell, 8 runs (cell with vacuum): from 8 s (24 atoms, 16 k-points, 5 steps) to 1.8 min (120 atoms, 8 k-points, 7 steps) on 16 vCPUs, summing to 6.2 min.", "r²SCAN single point, 7 runs (cell with vacuum): from 8 s (48 atoms, 8 k-points) to 56 s (120 atoms, 8 k-points) on 16 vCPUs, summing to 2.9 min.", "r²SCAN single point, 8 runs: from 23 s (24 atoms, 40 k-points) to 60 s (48 atoms, 6 k-points, cell with vacuum) on 4 vCPUs (Intel Xeon), summing to 4.5 min.", "r²SCAN single point with band energies, 4 runs (cell with vacuum): from 49 s (48 atoms, 16 k-points, bands at 28 k-points) to 3.9 min (120 atoms, 8 k-points, bands at 18 k-points) on 16 vCPUs (Intel Xeon), summing to 6.8 min.", "r²SCAN single point with band energies, 2 runs (24 atoms, bands at 1 k-point): 18 s (18 k-points) and 21 s (24 k-points) on 4 vCPUs (Intel Xeon).", "HSE06 single point with band energies (24 atoms, 18 k-points, bands at 5 k-points): 32 s on 16 vCPUs (Intel Xeon).", "HSE06 single point, 4 runs (cell with vacuum): from 20 s (24 atoms, 9 k-points) to 1.9 min (48 atoms, 6 k-points) on 16 vCPUs (Intel Xeon), summing to 4.3 min.", "Together these used 11 vCPU-hours.", "These runs were for 4 cuts of its faces together."]}}